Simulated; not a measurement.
{"formula": "KSi2N3", "space_group": "Cmc2_1", "property": "band gap", "method": {"name": "HSE06, without phonons or spin–orbit coupling, but for the values that name the coupling", "program": "dft", "known_error": "In our tests on crystals other than halides to which it gave 4 to 6 eV, HSE06 missed 14 measured band gaps by 0.4 eV on average, nearly always too narrow, and 28 edges of absorption by as much, either way."}, "notes": ["HSE06's band edges were sought on its k-mesh, at points where the ground state's bands lie at or near their edges, and where its own levels pointed to a narrower gap. So a place that symmetry doesn't fix is usually taken from those bands, and is only rough.", "Coordinates of k are in the reciprocal axes of the conventional cell."], "caution": "The crystal's structure or ground state is in some doubt; see the notes after the results.", "values": {"band_gap_eV": 5.06, "gap_type": "indirect", "valence_top_at": "Γ", "conduction_bottom_at": "near k = (1, 0.32, 0)", "least_direct_gap_eV": 5.49, "least_direct_gap_at": "near k = (0, 0.6, 0)", "band_gap_with_spin_orbit_eV": 5.05}, "structure": {"cell": {"a": 9.486, "b": 5.659, "c": 5.002}, "sites": [["K", "4a", 0, 0.148, 0], ["Si", "8b", 0.1745, 0.3592, 0.4929], ["N", "4a", 0, 0.3289, 0.5055], ["N", "8b", 0.2385, 0.3811, 0.1578]], "relaxed_in": "r²SCAN", "starting_structure": "a calculated one from the Materials Project"}, "ground_state": {"method": "r²SCAN", "program": "dft", "energy_above_hull_meV_per_atom": 21, "band_gap_eV": 4.28, "magnetic_order": "none"}, "notes_on_the_results": {"notes": ["The gap with spin–orbit coupling is HSE06's, less the 0.01 eV that the coupling takes from the gap in r²SCAN on this structure.", "The remaining notes are on the crystal's structure and ground state.", "The crystal lies 21 meV per atom above another structure of this formula, one built by analogy with a form of KSi₂P₃, in space group C2/c."]}, "run_times": {"this_property": ["HSE06 single point with band energies (12 atoms, 48 k-points, bands at 5 k-points): 9 s on 16 vCPUs (AMD EPYC).", "r²SCAN+SOC single point with band energies (12 atoms, 72 k-points, with a search for the band edges over many further k-points): 21 s on 16 vCPUs (Intel Xeon).", "Together these used 8.0 vCPU-minutes.", "Of these, the runs added for a study of the band edges with spin–orbit coupling (methods run: r²SCAN+SOC) used 5.6 vCPU-minutes.", "A calculation may also rest on runs that weren't added for it."]}}